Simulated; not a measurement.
{"formula": "Y3Sc7", "space_group": "C2/m", "property": "a calculation that gave no result", "of": {"calculation": "the spins' linear response", "settings": {"transition": "Néel", "functional": "r2SCAN"}}, "method": {"name": "the spins' linear response, for the crystal as relaxed in r²SCAN", "program": "dft"}, "notes": ["The remaining notes are on the crystal's structure and ground state.", "r²SCAN can give a metal moments that are too large, or that the real one lacks, and can choose the wrong order."], "structure": {"cell": {"a": 17.399, "b": 4.94, "c": 6.723, "beta": 105.54}, "sites": [["Y", "2a", 0, 0, 0], ["Y", "4i", 0.1979, 0, 0.6016], ["Sc", "2c", 0, 0, 0.5], ["Sc", "4i", 0.1992, 0, 0.0979], ["Sc", "4i", 0.3993, 0, 0.1995], ["Sc", "4i", 0.4015, 0, 0.7026]], "relaxed_in": "r²SCAN", "starting_structure": "a calculated one from the Alexandria database"}, "ground_state": {"method": "r²SCAN", "program": "dft", "energy_above_hull_meV_per_atom": 85, "magnetic_order": "antiferromagnetic"}, "notes_on_the_results": {"notes": ["The calculation in r²SCAN gave no ordering temperature. The order doesn't hold on the finer mesh, since some of its spins turn over, so there are no values."]}, "run_times": {"this_calculation": ["r²SCAN single point (20 atoms, 36 k-points, spin-polarised, light settings): 23 s on 16 vCPUs (Intel Xeon).", "r²SCAN single point with exchange couplings (20 atoms, 180 k-points, spin-polarised): 3.5 h on 32 vCPUs (Intel Xeon).", "Together these used 113 vCPU-hours."]}}